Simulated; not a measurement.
{"formula": "Ba3YIn4", "space_group": "P4/mmm", "property": "magnetic ground state among collinear orders", "method": {"name": "r²SCAN", "program": "dft", "known_error": "On metals with no moment on V to Ni or in an f shell in our tests, it told rightly whether a magnet has a net moment or is an antiferromagnet in 4 of 7, gave moments to 7 of 18 that have no magnetic order, and made weak magnets' moments several times too large. Its competing phases and elements may have used any of our builds. Put on one zero, their energies agreed within 0.13 meV per atom in nine of ten, but about one magnetic run in fifty ended in another state."}, "notes": ["The moments are spins alone, and a site's is that within a sphere whose radius is about 0.4 of its atom's shortest bond.", "A label such as In1 counts that element's sites, in the structure's order."], "caution": "Some of these results are doubtful; see the notes after them.", "values": {"magnetic_order": "antiferromagnetic", "kind_of_order_is_decided_in_this_method": false, "net_moment_μB_per_formula_unit": 0.0, "site_moments_μB": {"In1": [0.2, -0.2]}, "list_of_orders": [{"order": "the ground state's order (spins opposed in all of the In1–In1 pairs at 4.00 Å and none at 12.82 Å)", "energy_meV_per_magnetic_atom": -2.1}, {"order": "spins opposed in all of the In1–In1 pairs at 4.00 Å and all at 12.82 Å", "energy_meV_per_magnetic_atom": -0.9}, {"order": "parallel spins (0.1 μB on In)", "energy_meV_per_magnetic_atom": 0}, {"order": "no moments", "energy_meV_per_magnetic_atom": 4.5}]}, "structure": {"cell": {"a": 4.067, "c": 17.039}, "sites": [["Ba", "1a", 0, 0, 0], ["Ba", "2g", 0, 0, 0.2659], ["Y", "1b", 0, 0, 0.5], ["In", "2h", 0.5, 0.5, 0.1305], ["In", "2h", 0.5, 0.5, 0.4059]], "relaxed_in": "r²SCAN", "starting_structure": "a calculated one from the Alexandria database"}, "ground_state": {"method": "r²SCAN", "program": "dft", "energy_above_hull_meV_per_atom": 56}, "notes_on_the_results": {"notes": ["By their coarse meshes of k-points, the list's energies can be several meV off.", "The magnetic order is undecided, since the lowest states are too close to rank with confidence. The values are for one of them. Spins are opposed in all of the In1–In1 pairs at 4.07 Å and in all at 4.45 Å. Only some starts reach its moments, and DFT often gives such a metal moments that the real one lacks, so this one's may not be real.", "This is the lowest state found from 13 collinear starts. The list's distances and energies, per magnetic atom, are from rougher runs with fewer k-points, on the structure to which parallel spins first relaxed. With the two compared states relaxed and with the full k-points, this state lies 1.3 meV per magnetic atom below the state without moments. The atoms that count as magnetic here are half of the In."]}}